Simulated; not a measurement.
{"formula": "Zr3Pd3Bi4", "space_group": "I-43d", "property": "elastic stiffness", "method": {"name": "r²SCAN, from the stresses under strains of about 1% with the atoms relaxed, at 0 K", "program": "dft", "known_error": "In our tests of r²SCAN on semiconductors and insulators without moments, the bulk modulus was typically 6% from the measured one (167 crystals), and the shear modulus 4%, mostly too high (57)."}, "notes": ["The constants are the independent ones, in Voigt's notation.", "The first three moduli are a polycrystal's, as Hill's means of Reuss's and Voigt's bounds, and they give the sound speeds and the Debye temperature. The hydrostatic bulk modulus is a single crystal's, in the limit of zero pressure. The minimum conductivity is Cahill's estimate of what vibrations alone would carry in the same solid fully disordered, at high temperature, and isn't the crystal's.", "An elastically stable crystal can still have unstable vibrations.", "The values leave out spin–orbit coupling.", "The remaining notes are on the crystal's structure and ground state.", "With spin–orbit coupling a gap in r²SCAN is usually too narrow, so it needn't be nearer the real one than the gap without."], "caution": "The crystal's structure or ground state is in some doubt; see the notes after the results.", "values": {"bulk_modulus_GPa": 110, "shear_modulus_GPa": 42.6, "young_modulus_GPa": 113, "poisson_ratio": 0.33, "elastically_stable": true, "elastic_constants_GPa": {"C11": 169, "C12": 80.4, "C44": 41.6}, "density_g_per_cm3": 10.7, "hydrostatic_bulk_modulus_GPa": 110, "bulk_modulus_bounds_GPa": [110, 110], "shear_modulus_bounds_GPa": [42.6, 42.6], "universal_anisotropy_index": 0.0, "bulk_over_shear_modulus": 2.58, "young_moduli_along_x_y_z_GPa": [117, 117, 117], "linear_compressibilities_along_x_y_z_per_TPa": [3.03, 3.03, 3.03], "longitudinal_sound_speed_km_per_s": 3.95, "transverse_sound_speed_km_per_s": 2.0, "mean_sound_speed_km_per_s": 2.24, "debye_temperature_K": 237, "minimum_lattice_thermal_conductivity_W_per_m_K": 0.56}, "structure": {"cell": {"a": 9.62}, "sites": [["Zr", "12a", 0.375, 0, 0.25], ["Pd", "12b", 0.875, 0, 0.25], ["Bi", "16c", 0.0921, 0.0921, 0.0921]], "relaxed_in": "r²SCAN", "starting_structure": "a calculated one from the Alexandria database"}, "ground_state": {"method": "r²SCAN", "program": "dft", "energy_above_hull_meV_per_atom": 85, "magnetic_order": "none"}, "notes_on_the_results": {"notes": ["The remaining notes are on the crystal's structure and ground state.", "The ground state's band edges weren't searched for again with spin–orbit coupling, so its gap with that may be too wide.", "Spin–orbit coupling narrows the gap in r²SCAN little, if at all. In our tests on such compounds of Pb, Bi or Po, that gap was typically 20 to 30% narrower than HSE06's, which may itself be too wide."]}, "run_times": {"this_property": ["r²SCAN relaxation in a fixed cell for the elastic constants, 3 runs (20 atoms, 5×5×5 k-mesh): from 18 s (2 steps) to 65 s (4 steps) on 16 vCPUs (AMD EPYC), summing to 2.3 min."]}}